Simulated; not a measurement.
{"formula": "CaLa3Zn2", "space_group": "P4/mmm", "property": "plasma frequency and Fermi velocity", "method": {"name": "r²SCAN", "program": "The DFT code and BoltzTraP2 26.3.1", "known_error": "In our tests on 28 metals, its plasma frequencies missed the measured ones by 13% in the median and were mostly too high, most of all in the magnets Fe and FeSn, at 1.7 and 2.6 times the measured."}, "notes": ["BoltzTraP2 interpolated the bands from 676 irreducible k-points. The sums over the Fermi surface are at 300 K, without spin–orbit coupling. The plasma frequency is Drude's, unscreened. All electrons are taken to have one mean free path λ, which isn't calculated. Correlations that make electrons heavier are left out.", "These are the figures of the magnetic order that is given, and can change much with that order."], "caution": "The crystal's structure or ground state is in some doubt; see the notes after the results.", "structure": {"cell": {"a": 3.829, "c": 12.829}, "sites": [["Ca", "1a", 0, 0, 0], ["La", "1d", 0.5, 0.5, 0.5], ["La", "2h", 0.5, 0.5, 0.2265], ["Zn", "2g", 0, 0, 0.3577]], "relaxed_in": "r²SCAN", "starting_structure": "a calculated one from the Alexandria database"}, "values": {"plasma_frequency_eV": 2.36, "rms_fermi_velocity_1e5_m_per_s": 3.22, "resistivity_times_mean_free_path_1e-16_ohm_m2": 33.5, "lowest_plasma_frequency_eV": 0.92, "highest_plasma_frequency_eV": 2.82, "resistivity_times_mean_free_path_along_best_axis_1e-16_ohm_m2": 24.4, "resistivity_times_mean_free_path_along_worst_axis_1e-16_ohm_m2": 131, "spin_polarisation_of_current_percent": -9}, "ground_state": {"method": "r²SCAN", "program": "dft", "energy_above_hull_meV_per_atom": 21, "magnetic_order": "ferrimagnetic", "kind_of_order_is_decided_in_this_method": false}, "notes_on_the_results": {"notes": ["The plasma frequency is 2.82 eV in the ab plane and 0.92 along c, with a root mean square of 2.36.", "The resistivity times λ is 24.4 × 10⁻¹⁶ Ω m² in the ab plane and 131 along c, with a harmonic mean of 33.5.", "The mean plasma frequency is 1.60 eV for the majority spin and 1.74 eV for the minority spin, which add in squares. In these sums the two spins have 0.27 and 0.38 states per eV and atom, with root-mean-square velocities of 3.37 and 3.12 × 10⁵ m/s. With one relaxation time, the current's spin polarisation is 9%, in favour of the minority spin.", "The remaining notes are on the crystal's structure and ground state.", "The magnetic order is undecided, since a rougher run with opposed spins, which are slight within the atomic spheres, ended near or below parallel spins and wasn't followed up. DFT often gives a metal weak moments that the real one lacks, so this one's may not be real."]}, "run_times": {"this_property": ["r²SCAN single point with band energies, 7 runs (6 atoms, 486 k-points, spin-polarised): from 30 s (bands at 56 k-points) to 58 s (bands at 270 k-points) on 16 vCPUs (AMD EPYC), summing to 5.9 min.", "BoltzTraP2, band interpolation and Boltzmann transport, 4 runs (6 atoms): from 4 s (11 bands, 56 irreducible k-points) to 8 s (13 bands, 676 irreducible k-points) on 4 vCPUs (AMD EPYC), summing to 22 s.", "Together these used 95 vCPU-minutes."]}}